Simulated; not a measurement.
{"molecule": "GaCl3(NH3)", "what": "The cross section and rate for the ionisation of amminetrichlorogallium by electrons, with its polarisability, in the gas", "formula": "H3Cl3GaN", "ligands": {"NH3": "ammine"}, "about": "Each species is calculated as one molecule in vacuum, in its lowest form found. Molecules are chosen to fill series, and some have never been made.", "series": ["The ions of MCl3(NH3), in the gas", "The ions of Ga(NH3)X3, in the gas", "The ions of GaCl3L (L neutral), in the gas", "The ions of GaClₙ(NH3), in the gas"], "method": {"structure": "The lowest form found of the neutral, a singlet, from starts that the learned potential OrbMol-v2 proposed. It was relaxed in ωB97X-D3(BJ), in PySCF.", "cross_section": "The binary-encounter-Bethe (BEB) model of Kim and Rudd (Phys. Rev. A 50, 3954), a formula with no fitted constant, on the binding and kinetic energies of Hartree–Fock orbitals from PySCF 2.15.1. Those are in def2-TZVP. The level with the largest share (95%) of the orbital that ωB97X-D3(BJ)'s ion lacks is moved to ωB97M-V's vertical ionisation energy, as is any that lies above that, and the others keep Hartree–Fock's energies, which are often too deep. The rates depend strongly on those levels, so they're rougher than the peak. It's the total over all the ions that a collision gives, but leaves out excitation followed by autoionisation. Orbitals of like energies are listed together. Atoms beyond Ne have that basis uncontracted, and SBKJC core potentials, after Huo and Kim (Chem. Phys. Lett. 319, 576). Ionisation from those cores is left out.", "on_G₀W₀'s_levels": "The same sum, on ωB97X-D3(BJ)'s orbitals in that basis, with their binding energies from PySCF's G₀W₀ (density-fitted, by analytic continuation), and with no level moved. Each estimates a band of the photoelectron spectrum, without spin–orbit coupling, though beyond about 20 eV a real band often breaks up into satellites. Levels that DFT puts deeper than 40 eV only keep DFT's energies, and are marked so. A level's make-up is Löwdin's, in the free atoms' orbitals.", "dipole_and_polarisability": "ωB97M-V without its VV10 term, in PySCF, with all electrons in x2c-TZVPPall and diffuse functions. The polarisability is the electronic part alone, from the dipole in small static fields."}, "checks_against_measurements": ["On 13 measured peak cross sections of main-group molecules (etchants, CO2 and halides of Si, Ga, Ge and Sn), BEB on Hartree–Fock's levels is off by a mean of 1.54 Å² (20.6%), and it misses the limits that were set beforehand (20% in values, 50% in their differences, and 85% of those with the right sign). Its mean signed error is -9.8%, and its largest is 3.71 Å². Its differences between related molecules are 38% off, and 10 of the 11 that are clearly not zero have the right sign. On those 13, BEB on G₀W₀'s levels is off by 22.7%, and misses the limits too. On 7 more (alcohols, oxides of nitrogen and C2H2), which are too few to judge, the two are off by 12.5% and 20.6%, or 16.1% and 19.5% with a rough value for SiMe4.", "The rates, and the cross sections away from the peak, aren't checked.", "On 240 measured photoelectron bands up to 20 eV, of 50 small closed-shell molecules with no metal (matched in order), G₀W₀ is off by a mean of 0.24 eV (1.6%) and at most 1.0 eV, which passes the limit of 3% that was set beforehand. On 58 measured first bands of closed shells, many with heavy atoms, G₀W₀ is off by a mean of 0.15 eV (1.3%) and at most 0.5 eV, which passes the limit of 3% that was set beforehand. Radicals' aren't checked.", "On 16 measured polarisabilities (of hydrides, halides, three metallocenes and OsO4), ωB97M-V is off by a mean of 0.31 Å³ (3.6%), which passes the limit of 6% that was set beforehand, as do its trends. It had no case like this one, so this counts as unchecked."], "vertical_ionisation_energy_eV": {"ωB97M-V": 11.08, "PBE0-D3(BJ)": 10.55, "r²SCAN-D4": 10.25, "B2GP-PLYP-D3(BJ)": 10.89, "CCSD(T)": 11.18}, "Hartree–Fock_orbitals_[binding_eV,kinetic_eV,electrons]": [[11.9, 23.9, 2, "moved to the ionisation energy"], [12.3, 25.8, 8], [12.5, 27.2, 2], [13.7, 24.4, 4], [14.9, 32.6, 2], [17.9, 31.4, 2], [20.5, 37.1, 4], [28.6, 29.4, 4], [29.2, 23.9, 2], [33.5, 292.0, 2], [33.5, 344.1, 8], [34.8, 98.2, 2], [124.6, 166.7, 6], [180.5, 88.5, 2], [426.3, 601.8, 2]], "BEB_cross_section_Å²": {"12 eV": 0.11, "15 eV": 1.87, "20 eV": 5.29, "30 eV": 9.91, "50 eV": 13.7, "70 eV": 14.5, "100 eV": 14.1, "200 eV": 11.3, "500 eV": 6.74, "1000 eV": 4.15}, "its_peak": {"eV": 74, "Å²": 14.6}, "BEB_rate_coefficient_for_Maxwellian_electrons_m³_per_s": {"kT = 2 eV": {"value": 2.4e-16, "with_the_methods'_highest_and_lowest_ionisation_energies": [2.4e-16, 2.9e-16]}, "kT = 3 eV": {"value": 2.4e-15, "with_the_methods'_highest_and_lowest_ionisation_energies": [2.4e-15, 2.7e-15]}, "kT = 5 eV": {"value": 1.8e-14, "with_the_methods'_highest_and_lowest_ionisation_energies": [1.8e-14, 1.9e-14]}, "kT = 10 eV": {"value": 9.9e-14, "with_the_methods'_highest_and_lowest_ionisation_energies": [9.8e-14, 1e-13]}}, "on_G₀W₀'s_levels": {"G₀W₀_levels_[binding_eV,kinetic_eV,electrons,make-up]": [[11.3, 24.2, 2, "100% Cl 3p"], [11.6, 27.2, 8, "99% Cl 3p"], [11.7, 29.6, 2, "84% Cl 3p"], [13.0, 25.3, 4, "85% Cl 3p"], [13.9, 36.0, 2, "45% Cl 3p, 33% N 2p"], [16.6, 30.0, 2, "39% N 2p, 27% Cl 3p"], [19.4, 38.4, 4, "67% N 2p, 30% H 1s"], [24.2, 82.6, 4, "70% Cl 3s"], [24.8, 88.6, 2, "65% Cl 3s, 20% Ga 3d"], [27.3, 279.8, 6, "80% Ga 3d"], [27.3, 352.6, 4, "99% Ga 3d"], [30.6, 53.8, 2, "60% N 2s, 32% H 1s"], [106.5, 165.5, 6, "100% Ga 3p", "DFT's"], [157.3, 87.8, 2, "99% Ga 3s", "DFT's"], [394.9, 601.4, 2, "100% N 1s", "DFT's"]], "BEB_cross_section_Å²": {"12 eV": 0.284, "15 eV": 2.55, "20 eV": 6.25, "30 eV": 11.2, "50 eV": 15.1, "70 eV": 15.9, "100 eV": 15.4, "200 eV": 12.3, "500 eV": 7.39, "1000 eV": 4.57}, "its_peak": {"eV": 72, "Å²": 15.9}, "BEB_rate_coefficient_for_Maxwellian_electrons_m³_per_s": {"kT = 2 eV": 3.3e-16, "kT = 3 eV": 3.1e-15, "kT = 5 eV": 2.2e-14, "kT = 10 eV": 1.1e-13}, "agreement": "Its first level, at 11.25 eV, is 1% above ωB97M-V's vertical ionisation energy without its spin–orbit shift. Its peak is 9% above that on Hartree–Fock's levels, and its rate at kT = 3 eV is 28% above theirs."}, "in_ωB97M-V": {"dipole_moment_D": 6.04, "mean_polarisability_Å³": 12.0}, "atoms_in_ωB97X-D3(BJ)_Å": "Ga 0.000 0.000 0.000; Cl 0.345 -2.038 -0.597; Cl -1.518 0.323 1.490; Cl 0.179 1.499 -1.533; N 1.705 0.370 1.108; H 2.301 -0.454 1.116; H 1.455 0.604 2.065; H 2.222 1.146 0.704", "run_times": ["ωB97X-D3(BJ) relaxations of a neutral species, with its vibrations, and its single points in four functionals and with spin–orbit coupling, and its ions at that structure, its Hartree–Fock orbitals and its dipole in small fields, in PySCF (8 atoms): 518 s on 4 vCPUs (AMD EPYC).", "ωB97X-D3(BJ) single points of a neutral and its cation, with the neutral's Hartree–Fock orbitals and G0W0 levels, in PySCF (8 atoms): 94 s on 4 vCPUs (AMD EPYC)."]}